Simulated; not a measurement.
{"material": "amorphous SiO₂/largely crystalline HfO₂ with an oxide layer of 75% Ta and 25% In", "family": "dipole layers between amorphous silica and largely crystalline hafnia", "design": {"dopant": "In", "codopant": "Ta", "share": 75}, "added_cations_1e14_per_cm2": {"In": 1.81, "Ta": 5.44}, "method": "Learned potentials made this structure. NEP89 quenched the two films, and PET-MAD relaxed them, and then, with every mass set to 25 u, melted the middle of the stack at 5000 K, held it at 3200 K for 4.5 ps, cooled it to 1400 K in 9 ps and then to 100 K, and relaxed it. r²SCAN at 500 eV (PAW, Γ point, dipole correction) then relaxed it for up to 12 steps, towards 0.12 eV/Å. Atoms tagged 0 stayed where the potentials put them, and those tagged 2 moved as one body. The undoped stacks' and crystalline oxides' values were calculated beforehand in the DFT code, with the same PAW files. A threshold shift is the vacuum step of a blank, which is the same stack with a layer of HfO₂, less this stack's.", "check_against_measurements": "This method missed its check: for six elements, differences between mean shifts were 0.32 V off, where 0.25 was allowed and predicting no change gives 0.44. That supports a large change's direction, and not its size. The other quantities are unchecked. No measured shift was compared for In.", "limits": "There is no silicon channel, gate metal or fixed charge, and the layer was put at the interface by hand. The potentials have no explicit long-range electrostatics. PET-MAD's energies favour large dipoles more than r²SCAN's do, so it probably exaggerates differences between layers. The slab's free faces can set its gap. The melt's height is fixed by an assumed volume for each oxide, which the added thickness mostly repeats.", "note": "This is one small glass. Its step scatters from glass to glass by 0.6 to 1.2 V, depending on the layer, so only the mean of many is a prediction. A state's shares are as the DFT code divides it among the atoms, and another division would give other shares.", "zero_of_the_shifts": "The blank only adds HfO₂ to HfO₂, which should shift nothing, yet its vacuum step lies 0.26 ± 0.05 V from that of the stack with no layer, for an unknown cause. So the zero of these shifts is unsure by about that much, and those from the blank were mostly more negative than the measured ones. This layer's mean shift is negative from the blank and positive from the stack with no layer, so the calculation doesn't show which way it moves a threshold.", "threshold_shift_of_all_cells_V": {"mean": -0.148, "standard_error": 0.063, "cells": 125, "mean_from_the_stack_with_no_layer": 0.108}, "r2SCAN": {"vacuum_step_hafnia_less_silica_eV": -1.146, "slab_gap_eV": 2.893, "highest_filled_state_shares": {"Si": 0.0, "O": 0.96, "Hf": 0.04, "In": 0.0, "Ta": 0.0}, "lowest_empty_state_shares": {"Si": 0.0, "O": 0.33, "Hf": 0.1, "In": 0.0, "Ta": 0.57}, "threshold_shift_V": -0.334, "largest_force_left_eV_per_angstrom": 0.096, "dopants": {"In": {"effective_coordination_number": 5.11, "oxygen_bond_angstrom": 2.131, "share_of_its_oxygens_on_Si": 0.3, "share_of_its_oxygens_on_Hf": 0.6}, "Ta": {"effective_coordination_number": 4.83, "oxygen_bond_angstrom": 1.94, "share_of_its_oxygens_on_Si": 0.23, "share_of_its_oxygens_on_Hf": 0.62}}, "Si_O_Si_bridges": 43, "oxygens_on_one_Si": 10, "O_O_bonds": 0}, "structure_from_the_learned_potentials": {"cell_angstrom": [10.5, 10.5, 30.0], "elements": "Si O Si O O O O O O Si O O Si O O O Si O O O Si O O O Si O O O O O Si O Si Si Si Si Si Si O O O O O Si Si O O O Si O O Si O Si Si O O Si O Si O O O O Si O O O O O Si O O Hf O O O O O O O O Hf Hf O Hf O O Hf O O O O O O O O O Hf Hf Hf Hf Hf Hf Hf O Hf O O O O O Hf Hf Hf Hf O O O Hf O O O Hf O O O Hf O O O O O Hf Hf O O O O Hf O Hf O O O O O In O Ta O Ta Ta O O Ta Ta O O O O O O O In O O O Ta O", "tags": "00101001100001000111111100000101000011100011011011010110011001000110111021122122111211212121211222121211122111121121221122221122221212211212122111111111111111111111111111", "positions_angstrom": [[4.132, 8.754, 6.176], [2.688, 8.373, 5.475], [0.715, 9.704, 11.757], [7.721, 10.191, 6.538], [7.892, 9.156, 13.621], [3.812, 10.216, 6.784], [1.936, 1.716, 6.295], [4.449, 4.094, 10.855], [4.261, 10.257, 10.26], [5.612, 3.394, 6.888], [0.353, 2.418, 8.385], [10.269, 0.332, 6.891], [8.254, 7.881, 8.712], [9.474, 3.032, 10.526], [8.756, 3.938, 8.147], [3.432, 5.638, 8.595], [9.342, 2.672, 8.978], [1.199, 1.272, 15.493], [0.546, 8.076, 11.673], [6.743, 2.837, 10.596], [4.447, 8.776, 10.901], [6.467, 5.481, 10.154], [8.065, 3.58, 12.662], [1.441, 6.15, 10.19], [0.407, 1.832, 6.846], [3.043, 1.366, 8.564], [9.001, 9.326, 8.695], [4.945, 4.82, 6.465], [0.233, 7.231, 5.796], [9.677, 10.254, 11.76], [9.237, 6.753, 6.235], [3.304, 7.87, 10.208], [8.638, 3.799, 6.52], [2.546, 6.866, 9.22], [3.883, 5.871, 7.04], [1.753, 7.31, 6.322], [0.683, 6.435, 11.594], [4.048, 3.106, 12.084], [3.202, 1.918, 11.327], [9.83, 2.774, 6.019], [2.514, 5.866, 6.144], [5.71, 3.415, 8.493], [3.393, 10.322, 14.729], [1.798, 10.46, 14.717], [7.04, 8.724, 6.319], [3.294, 3.953, 13.28], [4.935, 9.269, 19.15], [8.46, 1.379, 8.5], [5.818, 4.012, 9.977], [9.16, 0.592, 14.317], [4.424, 7.41, 7.065], [8.565, 10.486, 12.901], [5.634, 8.903, 5.514], [6.85, 6.852, 10.936], [9.54, 3.862, 11.924], [9.16, 6.843, 7.858], [8.917, 5.226, 5.807], [2.999, 0.786, 10.14], [5.835, 8.052, 10.561], [3.354, 1.25, 6.996], [6.888, 8.104, 7.84], [8.206, 7.369, 10.222], [7.098, 3.296, 6.223], [4.581, 2.198, 6.484], [8.854, 0.055, 7.65], [1.631, 10.433, 10.6], [7.44, 0.975, 12.326], [1.863, 7.658, 7.942], [7.059, 6.71, 12.529], [4.396, 8.857, 12.511], [6.939, 2.5, 12.154], [8.114, 7.74, 5.572], [9.171, 1.487, 24.471], [7.219, 3.2, 19.932], [7.806, 4.936, 20.8], [6.362, 1.484, 24.521], [9.172, 4.989, 24.469], [7.836, 9.081, 20.445], [1.432, 3.236, 22.71], [3.927, 8.485, 24.472], [2.436, 10.333, 18.368], [9.286, 5.918, 14.391], [4.377, 8.648, 14.44], [10.466, 10.234, 24.098], [0.662, 4.67, 20.051], [3.738, 3.201, 20.42], [3.922, 1.492, 24.467], [10.266, 7.188, 20.072], [7.799, 1.486, 22.998], [2.136, 6.557, 18.442], [3.963, 6.735, 22.512], [0.992, 2.564, 18.04], [9.178, 8.488, 24.472], [10.189, 5.159, 17.637], [5.41, 6.502, 17.929], [3.919, 4.989, 24.473], [6.361, 4.985, 24.522], [3.957, 3.243, 22.512], [1.601, 4.574, 17.378], [5.216, 6.736, 24.098], [6.6, 0.062, 19.78], [2.55, 4.987, 22.996], [0.313, 2.473, 19.928], [9.336, 5.413, 19.57], [1.695, 6.595, 20.41], [6.682, 3.236, 22.708], [10.469, 6.736, 24.094], [9.871, 5.448, 11.611], [8.296, 6.759, 18.38], [7.527, 1.483, 20.904], [9.108, 3.282, 19.315], [9.208, 3.235, 22.514], [9.0, 8.469, 18.943], [7.048, 2.368, 16.668], [7.799, 4.986, 22.998], [3.289, 10.27, 20.115], [9.211, 10.234, 22.514], [1.112, 4.987, 24.519], [8.661, 3.236, 15.84], [0.693, 0.466, 17.564], [1.112, 1.485, 24.525], [6.368, 8.488, 24.524], [6.685, 10.235, 22.706], [5.211, 3.236, 24.096], [6.975, 1.562, 18.469], [5.217, 3.108, 16.479], [6.687, 6.737, 22.711], [5.219, 10.234, 24.096], [1.435, 10.236, 22.71], [3.962, 10.233, 22.515], [2.501, 8.464, 20.775], [9.212, 6.738, 22.512], [1.324, 4.085, 15.43], [2.554, 8.487, 22.998], [2.548, 1.487, 22.999], [2.293, 1.67, 20.705], [2.913, 5.001, 20.923], [1.438, 6.738, 22.704], [1.263, 9.374, 15.822], [10.462, 3.235, 24.098], [6.699, 0.7, 15.653], [7.803, 8.486, 22.999], [1.118, 8.485, 24.521], [5.368, 3.97, 19.593], [9.251, 0.247, 16.87], [0.326, 8.75, 18.011], [7.021, 4.24, 17.811], [8.482, 5.31, 16.504], [1.432, 6.586, 15.903], [1.806, 7.937, 17.05], [1.497, 5.996, 12.958], [2.513, 5.315, 14.372], [5.5, 8.287, 17.54], [4.805, 1.195, 20.207], [3.704, 8.365, 16.748], [4.894, 4.545, 17.613], [8.098, 9.93, 15.662], [3.507, 5.092, 16.37], [0.149, 3.19, 12.858], [5.446, 2.614, 12.808], [8.631, 8.102, 15.808], [3.237, 3.831, 18.49], [6.016, 8.66, 15.654], [1.287, 10.134, 13.224], [10.288, 2.633, 14.738], [10.343, 0.652, 19.387], [6.811, 6.02, 15.398], [7.196, 9.311, 17.91], [7.882, 7.018, 14.27], [3.664, 6.817, 14.346]]}, "structure_after_r2SCAN": {"cell_angstrom": [10.5, 10.5, 30.0], "elements": "Si O Si O O O O O O Si O O Si O O O Si O O O Si O O O Si O O O O O Si O Si Si Si Si Si Si O O O O O Si Si O O O Si O O Si O Si Si O O Si O Si O O O O Si O O O O O Si O O Hf O O O O O O O O Hf Hf O Hf O O Hf O O O O O O O O O Hf Hf Hf Hf Hf Hf Hf O Hf O O O O O Hf Hf Hf Hf O O O Hf O O O Hf O O O Hf O O O O O Hf Hf O O O O Hf O Hf O O O O O In O Ta O Ta Ta O O Ta Ta O O O O O O O In O O O Ta O", "tags": "00101001100001000111111100000101000011100011011011010110011001000110111021122122111211212121211222121211122111121121221122221122221212211212122111111111111111111111111111", "positions_angstrom": [[4.132, 8.754, 6.176], [2.688, 8.373, 5.475], [0.788, 9.633, 11.639], [7.721, 10.191, 6.538], [8.025, 9.021, 13.439], [3.812, 10.216, 6.784], [1.936, 1.716, 6.295], [4.512, 4.03, 10.87], [4.338, 10.208, 10.11], [5.612, 3.394, 6.888], [0.353, 2.418, 8.385], [10.269, 0.332, 6.891], [8.254, 7.881, 8.712], [9.464, 2.999, 10.515], [8.756, 3.938, 8.147], [3.432, 5.638, 8.595], [9.342, 2.672, 8.978], [1.31, 1.136, 15.372], [0.574, 8.016, 11.624], [6.783, 2.769, 10.552], [4.491, 8.747, 10.786], [6.541, 5.414, 10.104], [8.097, 3.481, 12.642], [1.41, 6.109, 10.11], [0.407, 1.832, 6.846], [3.043, 1.366, 8.564], [9.001, 9.326, 8.695], [4.945, 4.82, 6.465], [0.233, 7.231, 5.796], [9.766, 10.212, 11.593], [9.237, 6.753, 6.235], [3.268, 7.859, 10.23], [8.638, 3.799, 6.52], [2.546, 6.866, 9.22], [3.883, 5.871, 7.04], [1.753, 7.31, 6.322], [0.671, 6.377, 11.518], [4.118, 2.988, 12.052], [3.278, 1.808, 11.297], [9.83, 2.774, 6.019], [2.514, 5.866, 6.144], [5.71, 3.415, 8.493], [3.511, 10.204, 14.619], [1.922, 10.347, 14.575], [7.04, 8.724, 6.319], [3.324, 3.793, 13.223], [4.989, 8.907, 18.868], [8.46, 1.379, 8.5], [5.861, 3.963, 9.973], [9.273, 0.46, 14.14], [4.424, 7.41, 7.065], [8.65, 10.373, 12.733], [5.634, 8.903, 5.514], [6.847, 6.798, 10.878], [9.55, 3.838, 11.896], [9.16, 6.843, 7.858], [8.917, 5.226, 5.807], [3.059, 0.724, 10.083], [5.818, 7.946, 10.408], [3.354, 1.25, 6.996], [6.888, 8.104, 7.84], [8.214, 7.37, 10.227], [7.098, 3.296, 6.223], [4.581, 2.198, 6.484], [8.854, 0.055, 7.65], [1.709, 10.344, 10.488], [7.505, 0.868, 12.21], [1.863, 7.658, 7.942], [6.947, 6.64, 12.476], [4.496, 8.871, 12.382], [6.996, 2.395, 12.095], [8.114, 7.74, 5.572], [9.183, 1.083, 24.1], [7.236, 2.84, 19.614], [7.768, 4.588, 20.489], [6.374, 1.081, 24.15], [9.184, 4.585, 24.098], [7.832, 8.698, 20.126], [1.444, 2.832, 22.339], [3.939, 8.082, 24.101], [2.459, 9.895, 18.089], [9.195, 5.722, 14.247], [4.443, 8.498, 14.27], [10.478, 9.83, 23.727], [0.618, 4.376, 19.893], [3.774, 2.804, 20.059], [3.934, 1.088, 24.096], [10.301, 6.892, 19.749], [7.811, 1.082, 22.627], [2.15, 6.26, 18.145], [3.975, 6.331, 22.141], [1.035, 2.306, 17.923], [9.19, 8.084, 24.101], [10.231, 4.867, 17.431], [5.417, 6.188, 17.748], [3.931, 4.585, 24.102], [6.373, 4.581, 24.152], [3.969, 2.839, 22.141], [1.63, 4.278, 17.186], [5.228, 6.332, 23.727], [6.638, -0.285, 19.44], [2.563, 4.583, 22.625], [0.275, 2.188, 19.813], [9.323, 5.122, 19.337], [1.717, 6.234, 20.106], [6.694, 2.832, 22.338], [10.481, 6.332, 23.723], [9.832, 5.425, 11.556], [8.282, 6.436, 18.104], [7.595, 1.102, 20.546], [9.131, 2.981, 19.039], [9.22, 2.831, 22.144], [9.028, 8.134, 18.636], [7.037, 2.108, 16.36], [7.811, 4.582, 22.627], [3.344, 9.889, 19.835], [9.223, 9.831, 22.143], [1.124, 4.583, 24.148], [8.689, 2.96, 15.616], [0.744, 0.258, 17.388], [1.124, 1.081, 24.154], [6.38, 8.084, 24.153], [6.697, 9.831, 22.335], [5.223, 2.832, 23.725], [6.95, 1.257, 18.138], [5.247, 2.891, 16.108], [6.699, 6.334, 22.34], [5.231, 9.83, 23.725], [1.447, 9.833, 22.339], [3.974, 9.829, 22.144], [2.538, 8.089, 20.447], [9.224, 6.334, 22.141], [1.31, 3.932, 15.256], [2.566, 8.083, 22.627], [2.56, 1.083, 22.628], [2.343, 1.265, 20.393], [2.922, 4.592, 20.55], [1.45, 6.334, 22.333], [1.36, 9.222, 15.617], [10.474, 2.831, 23.727], [6.739, 0.407, 15.388], [7.816, 8.082, 22.628], [1.131, 8.081, 24.15], [5.395, 3.629, 19.299], [9.331, 0.069, 16.665], [0.327, 8.49, 17.731], [7.044, 3.92, 17.562], [8.534, 4.987, 16.28], [1.484, 6.5, 15.614], [1.868, 7.771, 16.841], [1.519, 5.882, 12.82], [2.546, 5.21, 14.238], [5.579, 7.941, 17.277], [4.85, 0.836, 19.878], [3.822, 8.112, 16.49], [4.936, 4.259, 17.335], [8.202, 9.733, 15.447], [3.525, 4.895, 16.136], [0.217, 3.169, 12.75], [5.513, 2.481, 12.767], [8.716, 7.912, 15.646], [3.309, 3.462, 18.144], [6.142, 8.32, 15.355], [1.394, 10.088, 13.08], [10.371, 2.422, 14.562], [10.392, 0.378, 19.199], [6.791, 5.757, 15.321], [7.25, 9.047, 17.604], [7.8, 6.851, 14.214], [3.753, 6.665, 14.101]]}, "run_times": ["melt and quench of 2 cells with the learned potential PET-MAD, 64 runs (170 atoms): 2,376 to 5,275 s each on 4 vCPUs (AMD EPYC, Intel Xeon).", "r²SCAN relaxation, 128 runs (170 atoms): 103 to 959 s each on 16 vCPUs (AMD EPYC, Intel Xeon).", "HSE06 single point, 4 runs (170 atoms): 453 to 756 s each on 16 vCPUs (AMD EPYC, Intel Xeon)."]}